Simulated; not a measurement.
{"formula": "SrNiPt", "space_group": "P6_3/mmc", "property": "Bader charges", "method": {"name": "r²SCAN, with Bader's analysis of the density", "program": "our DFT code", "known_error": "In our tests on over 100 crystals, our DFT code's and VASP's mean charges of an element differed by 0.01 e in the median, and by about 0.3 e at most, in perchlorates, where our DFT code's match a calculation with all the electrons."}, "notes": ["A Bader charge is not an oxidation state: in a salt it's usually smaller, and in an alloy it also counts how the atoms share the space.", "Our own script averages the atoms' charges, and gives any maximum of the density on a bond between two like atoms of a non-metal or metalloid to those atoms.", "Electrons between the atoms, as in an electride, count as an atom's unless the density has a maximum there.", "The values leave out spin–orbit coupling."], "structure": {"cell": {"a": 4.142, "c": 8.728}, "sites": [["Sr", "2a", 0, 0, 0], ["Ni", "2c", "1/3", "2/3", 0.25], ["Pt", "2d", "1/3", "2/3", 0.75]], "relaxed_in": "r²SCAN", "starting_structure": "a calculated one from the Alexandria database"}, "values": {"mean_charges_e": {"Sr": 1.41, "Ni": -0.21, "Pt": -1.2}, "mean_basin_volumes_Å3": {"Sr": 18.3, "Ni": 17.7, "Pt": 28.8}}, "ground_state": {"method": "r²SCAN", "program": "our DFT code", "energy_above_hull_meV_per_atom": 96, "magnetic_order": "none"}, "run_times": {"this_property": ["Our DFT code, r²SCAN single point with Bader charges (6 atoms, 864 k-points): 25 s on 4 vCPUs (Intel Xeon)."]}}